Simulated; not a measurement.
{"formula": "Li3Ni5OF11", "space_group": "P1", "property": "orbital make-up of the electronic states", "method": {"name": "r²SCAN+U (U = 2.4 eV on Ni), with Löwdin's projections of the states", "program": "our DFT code", "known_error": "In our tests on eleven compounds of Cr to Ni, VASP's U, which acts on other orbitals than our DFT code's, gave the d states 1 to 9 points more of the valence edge, in one made the lowest empty state another band's, and moved the d states' centre up by up to 0.4 eV and the anion's p down by up to 0.6 in the five where those were compared, while another choice of orbitals often changes a share by 10 to 60% of itself."}, "notes": ["Our DFT code projects the states on free atoms' orbitals, made orthogonal by Löwdin's method, and our own script averages over energy, so counts and shares are approximate.", "A shell's centre is the mean energy of the middle 80% of its filled states, over all its element's atoms, and its marks are the means around their 10% and 90% points. Its count includes its share of the bonds, so a formally empty shell has one too.", "What a shell has below the lowest energy that is counted, as in the 2s bands of N, O and F, is left out, so its count can be short.", "Energies are from the valence-band top, and states are counted down to −12 eV. A shell may have gaps between its marks, so its centre is a mean and needn't be a level. Weight in a distant band can pull a mark far out, and the centre too.", "The U lowers the filled states of the shell that it acts on and raises the empty ones, so these figures depend on its size.", "The shares of the highest filled and the lowest empty state are means over any states that are degenerate with them. Those within 0.3 eV can differ, since a flatter band nearby can outweigh that state.", "The rest of the states lies in shells that aren't named, such as most elements' outer s, or in no orbital, as between the atoms. Most metals' empty p shells aren't projected on, so their neighbours' counts and shares take in part of that weight.", "The remaining notes are on the crystal's structure and ground state.", "In our tests on five chlorides and bromides, the gap in r²SCAN with a U was up to 1.5 eV too narrow. We have tested no fluoride, whose gap may be several eV too narrow.", "r²SCAN+U can choose the wrong magnetic order, or give one to a crystal that really has none."], "structure": {"cell": {"a": 5.087, "b": 5.441, "c": 8.806, "alpha": 74.52, "beta": 89.56, "gamma": 62.64}, "sites": [["Li", "1a", 0, 0, 0], ["Li", "1a", 0.0732, 0.86, 0.3599], ["Li", "1a", 0.5852, 0.8403, 0.8704], ["Ni", "1a", 0.2773, 0.4542, 0.7557], ["Ni", "1a", 0.3008, 0.3999, 0.0966], ["Ni", "1a", 0.5367, 0.9755, 0.4992], ["Ni", "1a", 0.7668, 0.4401, 0.2615], ["Ni", "1a", 0.8144, 0.3589, 0.5971], ["O", "1a", 0.7769, 0.1631, 0.4554], ["F", "1a", 0.2373, 0.1701, 0.2979], ["F", "1a", 0.2558, 0.1821, 0.9548], ["F", "1a", 0.2653, 0.1738, 0.6468], ["F", "1a", 0.3121, 0.6766, 0.8933], ["F", "1a", 0.3179, 0.6771, 0.204], ["F", "1a", 0.3676, 0.6717, 0.5565], ["F", "1a", 0.7193, 0.1712, 0.8034], ["F", "1a", 0.7444, 0.1855, 0.1363], ["F", "1a", 0.8289, 0.6644, 0.3983], ["F", "1a", 0.8274, 0.6591, 0.7087], ["F", "1a", 0.8568, 0.6615, 0.0602]], "relaxed_in": "r²SCAN+U (U = 2.4 eV on Ni)", "starting_structure": "a calculated one from the Alexandria database"}, "values": {"filled_shells": {"Ni 3d": {"electrons_per_atom": 8.2, "centre_eV": -3.28, "lower_mark_eV": -6.3, "upper_mark_eV": -1.8}, "O 2p": {"electrons_per_atom": 5.3, "centre_eV": -1.8, "lower_mark_eV": -5.1, "upper_mark_eV": -0.1}, "F 2p": {"electrons_per_atom": 5.7, "centre_eV": -4.93, "lower_mark_eV": -6.7, "upper_mark_eV": -2.8}}, "shares_within_0.3_eV_of_the_valence_band_top_percent": {"O 2p": 64, "Ni 3d": 27, "F 2p": 6, "the rest": 4}, "shares_within_0.3_eV_of_the_conduction_band_bottom_percent": {"Ni 3d": 89, "F 2p": 8, "the rest": 3}, "shares_of_the_highest_filled_state_percent": {"O 2p": 66, "Ni 3d": 27, "F 2p": 5, "the rest": 2}, "shares_of_the_lowest_empty_state_percent": {"Ni 3d": 88, "F 2p": 7, "the rest": 4}, "other_spins_edge_below_the_valence_band_top_eV": 0.09, "other_spins_edge_above_the_conduction_band_bottom_eV": 0.19, "top_and_bottom_have_opposite_spins": false}, "ground_state": {"method": "r²SCAN+U", "program": "our DFT code", "energy_above_hull_meV_per_atom": 65, "magnetic_order": "ferrimagnetic"}, "run_times": {"this_property": ["Our DFT code, r²SCAN+U single point with density of states (20 atoms, 108 k-points, 1,092-point k-mesh for the density of states, spin-polarised): 7.4 min on 16 vCPUs (Intel Xeon)."]}}